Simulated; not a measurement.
{"formula": "Ba5Ti4MoO15", "space_group": "Cmmm", "property": "surface energy and work function", "of": {"face": "(0 1 0)", "terminations": ["half a plane of O, with BaTiO at 1.41 Å, 2 O at 2.82 Å, BaTiO at 4.23 Å, 2 O at 5.65 Å and BaMoO at 7.10 Å beneath it as cut", "half a plane of O, with BaTiO at 1.41 Å, 2 O at 2.82 Å, BaTiO at 4.23 Å, 2 O at 5.66 Å and BaMoO at 7.10 Å beneath it as cut"]}, "method": {"name": "r²SCAN on a slab", "program": "dft", "known_error": "In our r²SCAN tests on four faces of Fe and Ni, work functions were 0.25 to 1.0 eV too low, and Fe's mean surface energy matched measurement; other magnets' are untested."}, "notes": ["The slab was started in the crystal's magnetic order, and no other was tried at the face.", "The surface stress is rough: in our test on one face of a metal, it went from 0.8 to 1.9 N/m with the mesh and the thickness.", "The moments are sizes, for each element's outermost atoms, however deep those lie. Each is within a sphere whose radius is about 0.4 of its atom's shortest bond, so a change in that bond at the face changes the value by that alone.", "The cut leaves half of one plane on each side, and a face that ends in a whole plane can have very different values.", "The cut breaks 26.5 Ba–O (2.83 Å) and 8.8 Ti–O (2.00 Å) bonds per nm², for the two new faces together.", "The slab's two sides differ, so its energy and stress are their means, and any pair of numbers is in the order of the terminations.", "In r²SCAN+U (U = 1.4 eV on Ti and 2.7 eV on Mo) the crystal is a metal. Here it's relaxed and cut without the U, which our slabs keep only for closed shells, or for magnets with a clear gap. The slab's d or f electrons may still have settled in other orbitals than the crystal's, which isn't checked directly.", "The slab's atoms weren't shaken in DFT, so any distortion that orders the orbitals at the face may have been missed. In our tests with a U on six faces whose ions have a choice of orbitals, shaking lowered two surface energies, by 12 and 23%.", "The slab is bare and stoichiometric. A learned potential (PET-OMat) chose its cut and starting positions, from which r²SCAN relaxed it, with its middle held. A reconstruction may have been missed, and no other thickness was tried.", "The remaining notes are on the crystal's structure and ground state.", "Without a U, r²SCAN can turn an insulating oxide or halide with moments into a metal.", "r²SCAN can give a metal moments that are too large, or that the real one lacks, and can choose the wrong order."], "caution": "Some of these results are doubtful; see the notes after them.", "structure": {"cell": {"a": 5.675, "b": 28.397, "c": 3.991}, "sites": [["Ba", "2a", 0, 0, 0], ["Ba", "4i", 0, 0.2003, 0], ["Ba", "4i", 0, 0.398, 0], ["Ti", "4j", 0, 0.1005, 0.5], ["Ti", "4j", 0, 0.2997, 0.5], ["Mo", "2c", 0.5, 0, 0.5], ["O", "2b", 0.5, 0, 0], ["O", "4f", 0.25, 0.25, 0.5], ["O", "4i", 0, 0.1003, 0], ["O", "4i", 0, 0.2998, 0], ["O", "8q", 0.2474, 0.0509, 0.5], ["O", "8q", 0.2491, 0.3495, 0.5]], "relaxed_in": "r²SCAN", "starting_structure": "a calculated one from the Materials Project", "slab": {"atoms": 50, "thickness_A": 14.2, "surface_cell": {"a": 3.99, "b": 11.35, "gamma": 90.0}}}, "values": {"mean_surface_energy_J_per_m2": 1.22, "work_function_eV": [4.14, 4.14], "mean_tensile_surface_stress_averaged_over_directions_N_per_m": -0.6, "outer_atoms_move_out_from_slab_middle_A": [{"O": -0.23}, {"O": -0.23}], "moment_within_spheres_of_topmost_atoms_μB": [{"Mo": 0.9}, {"Mo": 0.9}], "their_moment_within_spheres_in_the_crystal_μB": [{"Mo": 0.89}, {"Mo": 0.89}]}, "ground_state": {"method": "r²SCAN", "program": "dft", "energy_above_hull_meV_per_atom": 5, "magnetic_order": "antiferromagnetic"}, "notes_on_the_results": {"notes": ["Those differ slightly, which adds to the error of any difference between the runs, and can by itself fail a check.", "Another cut of this face gives 1.25 J/m², as the mean of its two sides.", "The remaining notes are on the crystal's structure and ground state.", "The ground state's Fermi level lies about 0.9 eV above a gap of about 1.2 eV, with 4 electrons between them for every 50 atoms."]}, "run_times": {"this_property": ["The learned potential PET-OMat, first guess at the structure, which DFT may not use (50 atoms): 15 s on 4 vCPUs (AMD EPYC).", "The learned potential PET-OMat, screening and relaxations of candidate slabs, 4 runs: from 83 s (at most 96 atoms, 1 face) to 5.9 min (at most 173 atoms, 6 faces) on 16 vCPUs (AMD EPYC), summing to 11 min.", "r²SCAN relaxation in a fixed cell (150 atoms, 12 k-points, spin-polarised, cell with vacuum, 7 steps): 37 min on 32 vCPUs (Intel Xeon).", "r²SCAN relaxation in a fixed cell, 5 runs (50 atoms, spin-polarised, cell with vacuum): from 2.0 min (40 k-points, 7 steps) to 3.8 min (30 k-points, 9 steps) on 16 vCPUs (AMD EPYC), summing to 14 min.", "r²SCAN single point, with its SCF unconverged (150 atoms, 20 k-points, spin-polarised, cell with vacuum): 3.6 h on 32 vCPUs (Intel Xeon).", "r²SCAN single point, out of memory (150 atoms, 20 k-points, spin-polarised, cell with vacuum): 5 s on 32 vCPUs (Intel Xeon).", "r²SCAN single point (150 atoms, 20 k-points, spin-polarised, cell with vacuum): 53 min on 32 vCPUs (AMD EPYC).", "r²SCAN single point, 7 runs (50 atoms, spin-polarised): from 1.7 min (70 k-points, cell with vacuum) to 7.2 min (380 k-points) on 16 vCPUs (AMD EPYC), summing to 24 min.", "r²SCAN relaxation in a fixed cell, with its SCF unconverged, 2 runs (150 atoms, 12 k-points, spin-polarised, cell with vacuum, 3 steps): 6.5 to 8.4 h each on 32 vCPUs (Intel Xeon).", "r²SCAN relaxation in a fixed cell, out of memory (150 atoms, 12 k-points, spin-polarised, cell with vacuum): 6 s on 32 vCPUs (Intel Xeon).", "Together these used 653 vCPU-hours.", "These runs were for 6 cuts of its faces together."]}}